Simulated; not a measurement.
{"material": "amorphous SiO₂/largely crystalline HfO₂ with an oxide layer of 75% Mo and 25% P", "family": "dipole layers between amorphous silica and largely crystalline hafnia", "design": {"dopant": "Mo", "codopant": "P", "share": 25}, "added_cations_1e14_per_cm2": {"Mo": 5.44, "P": 1.81}, "method": "Learned potentials made this structure. NEP89 quenched the two films, and PET-MAD relaxed them, and then, with every mass set to 25 u, melted the middle of the stack at 5000 K, held it at 3200 K for 4.5 ps, cooled it to 1400 K in 9 ps and then to 100 K, and relaxed it. r²SCAN at 500 eV (PAW, Γ point, dipole correction) then relaxed it for up to 12 steps, towards 0.12 eV/Å. Atoms tagged 0 stayed where the potentials put them, and those tagged 2 moved as one body. The undoped stacks' and crystalline oxides' values were calculated beforehand in the DFT code, with the same PAW files. A threshold shift is the vacuum step of a blank, which is the same stack with a layer of HfO₂, less this stack's. In trials with P alone, no chain of bonds joined the silica to the hafnia in 3 of 16 cells. The shift of such a cell is that of two separate faces with the oxide between them, and not of a bonded gate stack.", "check_against_measurements": "This method missed its check: for six elements, differences between mean shifts were 0.32 V off, where 0.25 was allowed and predicting no change gives 0.44. That supports a large change's direction, and not its size. The other quantities are unchecked. No measured shift was compared for Mo. No measured shift was compared for P.", "limits": "There is no silicon channel, gate metal or fixed charge, and the layer was put at the interface by hand. The potentials have no explicit long-range electrostatics. PET-MAD's energies favour large dipoles more than r²SCAN's do, so it probably exaggerates differences between layers. The slab's free faces can set its gap. The melt's height is fixed by an assumed volume for each oxide, which the added thickness mostly repeats.", "note": "This is one small glass. Its step scatters from glass to glass by 0.6 to 1.2 V, depending on the layer, so only the mean of many is a prediction. A state's shares are as the DFT code divides it among the atoms, and another division would give other shares.", "zero_of_the_shifts": "The blank only adds HfO₂ to HfO₂, which should shift nothing, yet its vacuum step lies 0.26 ± 0.05 V from that of the stack with no layer, for an unknown cause. So the zero of these shifts is unsure by about that much, and those from the blank were mostly more negative than the measured ones. This layer's mean shift is negative from the blank and positive from the stack with no layer, so the calculation doesn't show which way it moves a threshold.", "r2SCAN": {"vacuum_step_hafnia_less_silica_eV": -1.377, "slab_gap_eV": 2.791, "highest_filled_state_shares": {"O": 0.94, "Si": 0.0, "Hf": 0.06, "Mo": 0.01, "P": 0.0}, "lowest_empty_state_shares": {"O": 0.39, "Si": 0.01, "Hf": 0.04, "Mo": 0.56, "P": 0.01}, "threshold_shift_V": -0.55, "largest_force_left_eV_per_angstrom": 0.12, "dopants": {"Mo": {"effective_coordination_number": 4.06, "oxygen_bond_angstrom": 1.789, "share_of_its_oxygens_on_Si": 0.31, "share_of_its_oxygens_on_Hf": 0.46}, "P": {"effective_coordination_number": 3.92, "oxygen_bond_angstrom": 1.535, "share_of_its_oxygens_on_Si": 0.25, "share_of_its_oxygens_on_Hf": 0.5}}, "Si_O_Si_bridges": 43, "oxygens_on_one_Si": 10, "O_O_bonds": 0}, "structure_from_the_learned_potentials": {"cell_angstrom": [10.5, 10.5, 31.0], "elements": "O O O O Si O O Si Si Si O O Si O O O O Si Si O O O O O Si Si O Si O O O O O Si Si Si O Si Si Si Si O O O O O O Si O O O O O O O O O O Si Si Si O O Si O O Si O O O Si O O O O O Hf O O Hf O O O O Hf O O O O O O O Hf O Hf O Hf O O Hf O O Hf Hf Hf Hf O Hf Hf O O Hf O O Hf O O O O O O Hf Hf O Hf O O O O O Hf Hf Hf O O Hf O Hf O O Hf O O O O Mo P O Mo O O O O O O O O O O O Mo O O O Mo O Mo O P O Mo O O O O", "tags": "1011010000011000100100010110010101111111100011011001010111101110100100012111122221221221111122111222111211122112121221212111211212122222122112221111111111111111111111111111111", "positions_angstrom": [[10.488, 5.688, 10.63], [8.428, 9.501, 7.566], [1.167, 2.71, 9.787], [8.337, 8.137, 16.892], [6.46, 1.243, 6.09], [7.038, 6.887, 12.165], [7.334, 5.438, 5.807], [0.918, 10.482, 6.604], [5.293, 10.36, 8.335], [8.407, 6.592, 6.265], [3.147, 2.494, 6.173], [9.219, 5.82, 13.037], [6.345, 8.068, 11.273], [2.041, 4.934, 6.143], [6.105, 4.55, 8.056], [6.341, 0.931, 7.682], [5.231, 0.101, 9.912], [0.314, 2.493, 8.417], [7.405, 8.448, 8.262], [1.81, 10.126, 10.356], [0.814, 1.424, 7.326], [8.409, 8.034, 5.435], [5.873, 8.886, 7.873], [2.501, 6.596, 10.393], [0.693, 5.272, 7.011], [5.1, 10.452, 12.767], [5.462, 1.401, 12.126], [3.574, 0.929, 6.218], [9.287, 2.164, 8.81], [5.302, 2.724, 9.795], [3.861, 0.274, 7.694], [3.581, 10.079, 12.383], [2.281, 0.068, 5.706], [0.61, 9.528, 9.428], [1.003, 2.839, 15.211], [0.071, 5.449, 12.225], [7.394, 7.265, 14.732], [1.019, 6.608, 9.778], [9.031, 1.237, 10.122], [7.696, 6.218, 13.457], [2.097, 0.034, 11.925], [7.872, 6.982, 7.757], [10.147, 10.115, 5.655], [5.003, 0.852, 5.42], [6.174, 9.361, 12.246], [0.32, 8.038, 9.904], [0.218, 3.897, 7.676], [5.892, 1.453, 10.569], [1.957, 1.664, 12.006], [9.927, 5.966, 6.24], [1.153, 6.205, 8.238], [4.825, 7.569, 11.014], [7.592, 0.254, 5.429], [1.037, 9.879, 12.941], [3.555, 4.084, 8.184], [7.477, 1.253, 10.444], [4.733, 5.153, 10.29], [10.064, 3.622, 15.2], [0.773, 2.56, 11.375], [6.264, 4.364, 6.425], [3.892, 6.244, 11.12], [9.743, 10.33, 9.766], [1.479, 2.764, 16.803], [4.898, 4.13, 9.097], [9.819, 1.844, 11.404], [6.743, 2.852, 5.975], [3.355, 4.049, 6.558], [0.556, 3.888, 12.288], [0.94, 9.397, 7.808], [4.732, 4.597, 5.869], [8.635, 9.6, 5.957], [7.251, 8.352, 9.926], [4.614, 9.541, 23.765], [2.958, 5.614, 19.512], [0.0, 7.516, 18.346], [3.445, 4.29, 21.958], [7.465, 2.329, 21.437], [7.383, 0.794, 25.524], [2.085, 9.539, 23.559], [0.843, 2.541, 25.147], [7.382, 7.797, 25.536], [5.686, 5.691, 20.082], [7.382, 4.29, 25.531], [4.939, 4.295, 25.573], [10.457, 7.254, 16.428], [4.939, 7.789, 25.576], [4.618, 2.543, 23.76], [0.352, 6.342, 20.925], [0.327, 9.244, 20.902], [3.378, 0.781, 21.95], [7.448, 1.252, 18.195], [8.802, 5.913, 16.221], [6.088, 2.542, 25.153], [9.861, 9.54, 23.768], [8.384, 10.19, 17.465], [10.112, 0.198, 18.302], [2.432, 2.573, 21.434], [4.941, 0.794, 25.576], [7.334, 6.05, 23.575], [6.086, 9.541, 25.157], [2.946, 5.048, 17.146], [6.484, 3.09, 19.873], [9.91, 0.579, 20.182], [0.837, 6.042, 25.149], [9.764, 4.515, 20.435], [2.214, 9.686, 21.398], [8.68, 0.671, 21.92], [3.5, 7.791, 24.044], [6.082, 6.042, 25.157], [8.277, 4.343, 21.901], [6.201, 0.795, 21.343], [8.747, 7.793, 24.058], [1.14, 1.097, 20.939], [7.332, 9.543, 23.571], [7.025, 6.303, 21.408], [4.616, 6.043, 23.756], [10.195, 4.295, 25.578], [0.363, 4.573, 18.588], [2.136, 7.795, 25.523], [0.95, 3.985, 21.37], [9.863, 6.045, 23.763], [2.258, 5.893, 21.354], [7.107, 9.565, 21.475], [2.676, 2.939, 19.367], [3.502, 4.293, 24.041], [6.377, 6.47, 17.002], [10.285, 8.571, 14.939], [2.089, 2.544, 23.559], [1.805, 8.529, 16.813], [2.136, 4.288, 25.516], [4.744, 5.747, 18.424], [3.504, 0.792, 24.042], [8.75, 4.294, 24.056], [10.196, 0.793, 25.576], [9.865, 2.545, 23.764], [0.841, 9.539, 25.148], [2.938, 7.806, 21.792], [8.753, 0.793, 24.053], [2.136, 0.789, 25.512], [3.962, 10.283, 16.494], [9.679, 7.766, 20.093], [2.086, 6.048, 23.563], [10.194, 7.79, 25.58], [7.338, 2.547, 23.57], [7.151, 4.823, 14.096], [2.455, 5.622, 14.186], [5.381, 0.278, 15.909], [5.206, 0.068, 14.392], [8.186, 3.625, 15.166], [7.555, 3.478, 16.751], [8.498, 7.819, 21.925], [9.175, 2.54, 20.198], [6.437, 9.873, 16.475], [5.114, 3.902, 17.801], [8.9, 10.318, 13.182], [3.622, 6.523, 14.993], [2.705, 9.667, 19.312], [7.784, 2.204, 14.383], [9.201, 0.294, 15.776], [2.206, 3.781, 14.541], [3.157, 9.118, 17.693], [8.446, 6.089, 19.934], [1.124, 6.002, 15.453], [4.216, 7.777, 17.962], [10.166, 10.271, 14.271], [4.756, 1.258, 18.812], [5.941, 2.34, 18.296], [5.51, 1.729, 16.266], [7.602, 6.913, 16.267], [8.305, 9.452, 19.744], [1.971, 3.98, 18.109], [5.968, 7.994, 21.39], [0.803, 1.385, 14.59], [1.212, 6.363, 12.934], [3.593, 5.608, 12.586]]}, "structure_after_r2SCAN": {"cell_angstrom": [10.5, 10.5, 31.0], "elements": "O O O O Si O O Si Si Si O O Si O O O O Si Si O O O O O Si Si O Si O O O O O Si Si Si O Si Si Si Si O O O O O O Si O O O O O O O O O O Si Si Si O O Si O O Si O O O Si O O O O O Hf O O Hf O O O O Hf O O O O O O O Hf O Hf O Hf O O Hf O O Hf Hf Hf Hf O Hf Hf O O Hf O O Hf O O O O O O Hf Hf O Hf O O O O O Hf Hf Hf O O Hf O Hf O O Hf O O O O Mo P O Mo O O O O O O O O O O O Mo O O O Mo O Mo O P O Mo O O O O", "tags": "1011010000011000100100010110010101111111100011011001010111101110100100012111122221221221111122111222111211122112121221212111211212122222122112221111111111111111111111111111111", "positions_angstrom": [[10.637, 5.65, 10.627], [8.428, 9.501, 7.566], [1.209, 2.693, 9.756], [8.607, 8.019, 16.786], [6.46, 1.243, 6.09], [7.146, 6.819, 12.106], [7.334, 5.438, 5.807], [0.918, 10.482, 6.604], [5.293, 10.36, 8.335], [8.407, 6.592, 6.265], [3.147, 2.494, 6.173], [9.364, 5.781, 12.973], [6.448, 8.043, 11.275], [2.041, 4.934, 6.143], [6.105, 4.55, 8.056], [6.341, 0.931, 7.682], [5.26, 0.12, 9.909], [0.314, 2.493, 8.417], [7.405, 8.448, 8.262], [1.94, 10.095, 10.264], [0.814, 1.424, 7.326], [8.409, 8.034, 5.435], [5.873, 8.886, 7.873], [2.589, 6.689, 10.344], [0.693, 5.272, 7.011], [5.235, 10.426, 12.741], [5.564, 1.393, 12.133], [3.574, 0.929, 6.218], [9.287, 2.164, 8.81], [5.307, 2.743, 9.829], [3.861, 0.274, 7.694], [3.722, 10.057, 12.332], [2.281, 0.068, 5.706], [0.663, 9.522, 9.427], [1.237, 2.707, 15.104], [0.239, 5.412, 12.216], [7.572, 7.185, 14.65], [1.089, 6.63, 9.769], [9.077, 1.242, 10.134], [7.838, 6.138, 13.376], [2.249, -0.004, 11.827], [7.872, 6.982, 7.757], [10.147, 10.115, 5.655], [5.003, 0.852, 5.42], [6.322, 9.343, 12.237], [0.357, 8.041, 9.926], [0.218, 3.897, 7.676], [5.936, 1.465, 10.563], [2.066, 1.616, 11.921], [9.927, 5.966, 6.24], [1.153, 6.205, 8.238], [4.907, 7.596, 11.048], [7.592, 0.254, 5.429], [1.189, 9.797, 12.804], [3.555, 4.084, 8.184], [7.52, 1.248, 10.439], [4.802, 5.223, 10.221], [10.3, 3.5, 15.091], [0.864, 2.526, 11.347], [6.264, 4.364, 6.425], [3.963, 6.284, 11.07], [9.818, 10.347, 9.792], [1.753, 2.658, 16.681], [4.898, 4.13, 9.097], [9.883, 1.864, 11.402], [6.743, 2.852, 5.975], [3.355, 4.049, 6.558], [0.715, 3.852, 12.271], [0.94, 9.397, 7.808], [4.732, 4.597, 5.869], [8.635, 9.6, 5.957], [7.307, 8.359, 9.915], [5.011, 9.404, 23.626], [3.293, 5.516, 19.367], [0.312, 7.423, 18.209], [3.844, 4.154, 21.812], [7.87, 2.201, 21.305], [7.78, 0.658, 25.385], [2.482, 9.403, 23.419], [1.24, 2.405, 25.008], [7.78, 7.66, 25.397], [6.044, 5.574, 19.96], [7.78, 4.153, 25.392], [5.336, 4.159, 25.434], [10.739, 7.136, 16.304], [5.336, 7.653, 25.436], [5.015, 2.407, 23.62], [0.739, 6.216, 20.78], [0.685, 9.127, 20.794], [3.748, 0.647, 21.814], [7.779, 1.149, 18.085], [9.054, 5.805, 16.048], [6.485, 2.405, 25.014], [10.258, 9.404, 23.628], [8.676, 10.063, 17.381], [10.434, 0.075, 18.15], [2.824, 2.444, 21.274], [5.338, 0.657, 25.436], [7.731, 5.913, 23.436], [6.483, 9.404, 25.017], [3.308, 4.926, 17.009], [6.872, 3.006, 19.784], [10.299, 0.452, 20.038], [1.235, 5.905, 25.01], [10.163, 4.392, 20.302], [2.582, 9.552, 21.262], [9.077, 0.531, 21.781], [3.897, 7.655, 23.905], [6.479, 5.906, 25.017], [8.678, 4.215, 21.775], [6.602, 0.675, 21.222], [9.144, 7.657, 23.919], [1.554, 0.967, 20.724], [7.73, 9.406, 23.432], [7.404, 6.159, 21.273], [5.014, 5.907, 23.617], [10.592, 4.159, 25.439], [0.707, 4.479, 18.463], [2.533, 7.658, 25.383], [1.337, 3.859, 21.262], [10.26, 5.908, 23.624], [2.641, 5.762, 21.223], [7.487, 9.434, 21.344], [3.021, 2.841, 19.214], [3.9, 4.156, 23.902], [6.671, 6.342, 16.915], [10.542, 8.445, 14.82], [2.486, 2.408, 23.419], [2.132, 8.326, 16.632], [2.533, 4.152, 25.376], [5.086, 5.642, 18.315], [3.902, 0.655, 23.903], [9.148, 4.157, 23.917], [10.593, 0.656, 25.437], [10.262, 2.409, 23.625], [1.238, 9.403, 25.009], [3.318, 7.675, 21.65], [9.15, 0.656, 23.914], [2.533, 0.653, 25.373], [4.213, 10.243, 16.478], [10.044, 7.637, 19.981], [2.484, 5.912, 23.424], [10.591, 7.653, 25.441], [7.735, 2.411, 23.43], [7.337, 4.72, 13.998], [2.658, 5.473, 14.112], [5.628, 0.2, 15.864], [5.369, 0.002, 14.359], [8.422, 3.539, 15.062], [7.821, 3.389, 16.656], [8.878, 7.689, 21.792], [9.57, 2.41, 20.067], [6.686, 9.775, 16.388], [5.442, 3.791, 17.746], [9.081, 10.161, 13.086], [3.864, 6.356, 14.878], [2.996, 9.467, 19.177], [8.01, 2.099, 14.319], [9.416, 0.17, 15.662], [2.443, 3.613, 14.405], [3.448, 8.948, 17.552], [8.82, 5.954, 19.808], [1.374, 5.804, 15.431], [4.583, 7.675, 17.819], [10.361, 10.144, 14.163], [5.106, 1.174, 18.787], [6.284, 2.244, 18.229], [5.788, 1.647, 16.21], [7.869, 6.81, 16.156], [8.662, 9.316, 19.601], [2.309, 3.873, 17.958], [6.361, 7.859, 21.27], [1.014, 1.25, 14.502], [1.363, 6.307, 12.954], [3.689, 5.534, 12.478]]}, "run_times": ["melt and quench of 2 cells with the learned potential PET-MAD, 64 runs (175 atoms): 2,249 to 5,786 s each on 4 vCPUs (AMD EPYC, Intel Xeon).", "r²SCAN relaxation, 127 runs (175 atoms): 171 to 1,363 s each on 16 vCPUs (AMD EPYC, Intel Xeon).", "HSE06 single point, 3 runs (175 atoms): 626 to 751 s each on 16 vCPUs (AMD EPYC).", "r²SCAN relaxation (175 atoms): 1,046 s on 16 vCPUs (Intel Xeon)."]}